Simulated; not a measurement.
{"material": "amorphous SiO₂/largely crystalline HfO₂ with an oxide layer of 75% U and 25% B", "family": "dipole layers between amorphous silica and largely crystalline hafnia", "design": {"dopant": "U", "codopant": "B", "share": 25}, "added_cations_1e14_per_cm2": {"B": 1.81, "U": 5.44}, "method": "Learned potentials made this structure. NEP89 quenched the two films, and PET-MAD relaxed them, and then, with every mass set to 25 u, melted the middle of the stack at 5000 K, held it at 3200 K for 4.5 ps, cooled it to 1400 K in 9 ps and then to 100 K, and relaxed it. r²SCAN at 500 eV (PAW, Γ point, dipole correction) then relaxed it for up to 12 steps, towards 0.12 eV/Å. Atoms tagged 0 stayed where the potentials put them, and those tagged 2 moved as one body. The undoped stacks' and crystalline oxides' values were calculated beforehand in the DFT code, with the same PAW files. A threshold shift is the vacuum step of a blank, which is the same stack with a layer of HfO₂, less this stack's.", "check_against_measurements": "This method missed its check: for six elements, differences between mean shifts were 0.32 V off, where 0.25 was allowed and predicting no change gives 0.44. That supports a large change's direction, and not its size. The other quantities are unchecked. No measured shift was compared for B. No measured shift was compared for U.", "limits": "There is no silicon channel, gate metal or fixed charge, and the layer was put at the interface by hand. The potentials have no explicit long-range electrostatics. PET-MAD's energies favour large dipoles more than r²SCAN's do, so it probably exaggerates differences between layers. The slab's free faces can set its gap. The melt's height is fixed by an assumed volume for each oxide, which the added thickness mostly repeats.", "note": "This is one small glass. Its step scatters from glass to glass by 0.6 to 1.2 V, depending on the layer, so only the mean of many is a prediction. A state's shares are as the DFT code divides it among the atoms, and another division would give other shares.", "zero_of_the_shifts": "The blank only adds HfO₂ to HfO₂, which should shift nothing, yet its vacuum step lies 0.26 ± 0.05 V from that of the stack with no layer, for an unknown cause. So the zero of these shifts is unsure by about that much, and those from the blank were mostly more negative than the measured ones.", "threshold_shift_of_all_cells_V": {"mean": -0.336, "standard_error": 0.064, "cells": 117, "mean_from_the_stack_with_no_layer": -0.076}, "r2SCAN": {"vacuum_step_hafnia_less_silica_eV": -0.903, "slab_gap_eV": 1.521, "highest_filled_state_shares": {"O": 0.95, "Si": 0.0, "Hf": 0.05, "U": 0.0, "B": 0.0}, "lowest_empty_state_shares": {"O": 0.07, "Si": 0.0, "Hf": 0.0, "U": 0.92, "B": 0.0}, "threshold_shift_V": -0.113, "largest_force_left_eV_per_angstrom": 0.092, "dopants": {"B": {"effective_coordination_number": 2.99, "oxygen_bond_angstrom": 1.368, "share_of_its_oxygens_on_Si": 0.33, "share_of_its_oxygens_on_Hf": 0.5}, "U": {"effective_coordination_number": 4.21, "oxygen_bond_angstrom": 1.981, "share_of_its_oxygens_on_Si": 0.17, "share_of_its_oxygens_on_Hf": 0.42}}, "Si_O_Si_bridges": 43, "oxygens_on_one_Si": 10, "O_O_bonds": 0}, "structure_from_the_learned_potentials": {"cell_angstrom": [10.5, 10.5, 30.0], "elements": "O Si O O O Si Si Si Si O O Si O O O O Si O O O O O O Si O Si O O O O O Si O O O O Si O O Si O O Si O Si Si O O O Si Si Si Si O Si Si O Si O O O Si Si O O O O O O O O O O Hf O O O Hf Hf Hf O O O Hf O O O O Hf Hf Hf Hf O Hf Hf O O O O O Hf Hf O O O Hf Hf Hf O O O O O O O Hf O O O O O O O Hf O O Hf Hf Hf O O Hf O O O O Hf O O O O O O Hf U O O U O O O O U O O O U O O O O O O O O O B B O O U U O", "tags": "10011101111111000001100011010111011110101011100001010001110100000111000122221112212121111111212211222121222122221112111221121212211122112211221211111111111111111111111111111", "positions_angstrom": [[6.748, 7.453, 16.002], [4.524, 10.298, 5.871], [1.972, 4.996, 6.417], [3.064, 10.432, 9.698], [4.219, 7.454, 11.368], [3.671, 3.479, 11.58], [3.104, 3.962, 6.987], [1.14, 7.983, 12.03], [5.451, 7.573, 10.322], [1.055, 8.282, 10.419], [1.949, 1.781, 16.607], [0.113, 0.154, 12.742], [2.463, 4.404, 12.089], [5.872, 0.742, 13.96], [4.598, 0.019, 7.509], [3.506, 0.895, 5.208], [0.924, 6.164, 6.882], [7.426, 4.479, 6.264], [9.435, 8.549, 8.581], [0.845, 6.421, 12.289], [6.65, 1.214, 11.479], [1.912, 10.171, 6.812], [0.801, 6.593, 8.451], [9.848, 1.529, 6.215], [2.994, 2.3, 10.705], [6.442, 6.386, 17.205], [3.828, 8.836, 5.647], [9.209, 0.755, 12.2], [4.62, 3.964, 6.32], [6.376, 4.436, 13.875], [5.131, 6.46, 9.203], [10.438, 7.588, 9.445], [3.237, 8.404, 8.165], [4.628, 2.715, 12.703], [8.45, 7.048, 13.098], [1.534, 6.111, 15.025], [2.851, 0.733, 11.069], [7.57, 10.186, 7.464], [2.106, 10.131, 18.1], [2.565, 8.672, 6.691], [8.256, 9.494, 14.934], [9.697, 3.078, 6.622], [5.383, 1.227, 12.515], [6.866, 7.426, 11.04], [8.185, 6.63, 11.547], [2.15, 1.126, 6.091], [9.974, 0.565, 7.528], [9.91, 5.659, 6.498], [6.497, 2.114, 6.851], [4.773, 4.891, 9.186], [7.138, 0.727, 6.281], [8.213, 1.185, 10.994], [8.919, 4.444, 6.97], [8.658, 4.427, 8.588], [4.135, 9.626, 8.794], [8.977, 4.172, 10.204], [5.384, 9.039, 9.618], [0.873, 4.797, 12.117], [6.092, 4.233, 8.466], [1.423, 0.527, 11.82], [2.488, 2.455, 6.987], [8.942, 10.105, 8.346], [6.124, 3.7, 6.923], [1.508, 7.546, 6.208], [8.492, 1.073, 5.436], [8.004, 5.042, 11.191], [8.527, 0.133, 9.812], [9.392, 6.961, 10.499], [3.309, 4.565, 8.452], [6.03, 0.002, 5.335], [0.724, 1.404, 5.358], [4.686, 4.355, 10.696], [3.553, 2.677, 22.974], [5.303, 3.794, 23.256], [0.056, 5.204, 22.774], [5.296, 5.164, 24.725], [0.066, 9.004, 12.744], [7.034, 10.371, 20.689], [7.101, 5.207, 20.554], [7.056, 1.211, 24.365], [7.054, 10.454, 22.783], [4.048, 9.584, 19.056], [1.802, 10.414, 24.737], [5.204, 2.787, 19.09], [7.051, 7.928, 22.966], [5.925, 10.252, 16.607], [8.162, 1.622, 17.783], [0.369, 6.942, 19.655], [0.311, 4.522, 15.359], [5.218, 8.026, 19.544], [10.458, 5.264, 20.636], [1.76, 2.94, 18.322], [3.542, 5.204, 22.774], [8.954, 2.669, 19.28], [8.807, 3.792, 23.258], [8.8, 5.167, 24.726], [4.102, 5.022, 15.369], [5.225, 3.894, 20.984], [8.809, 10.415, 24.735], [5.304, 10.415, 24.738], [5.301, 9.045, 23.266], [3.63, 5.266, 20.667], [3.55, 10.453, 22.782], [5.494, 9.114, 21.207], [0.056, 2.677, 22.976], [3.547, 6.456, 24.359], [1.804, 3.795, 23.262], [1.755, 8.398, 19.321], [0.055, 10.455, 22.778], [0.05, 7.929, 22.969], [5.307, 2.357, 24.785], [1.796, 7.608, 24.789], [10.46, 4.088, 18.984], [1.61, 9.398, 21.065], [3.45, 4.038, 19.006], [3.555, 1.208, 24.365], [0.46, 1.692, 19.445], [5.479, 6.385, 20.705], [6.611, 4.912, 16.61], [1.806, 2.357, 24.792], [5.301, 7.605, 24.787], [5.908, 1.259, 19.954], [8.834, 3.944, 21.087], [7.048, 6.458, 24.354], [10.023, 2.924, 16.286], [7.046, 5.203, 22.77], [8.879, 7.924, 19.26], [8.802, 9.045, 23.262], [0.056, 1.206, 24.366], [8.673, 1.216, 20.624], [10.162, 0.15, 16.794], [10.447, 0.089, 20.64], [7.058, 2.678, 22.971], [8.797, 7.607, 24.786], [10.347, 9.35, 19.089], [1.793, 4.432, 21.099], [1.799, 9.045, 23.262], [3.549, 7.928, 22.975], [1.734, 4.417, 16.905], [7.679, 2.347, 15.009], [1.8, 5.165, 24.736], [8.805, 2.358, 24.792], [8.842, 9.202, 21.109], [0.049, 6.459, 24.359], [3.013, 6.24, 16.399], [8.674, 6.456, 20.703], [0.028, 4.379, 10.762], [5.347, 9.402, 15.121], [3.478, 0.131, 15.043], [4.877, 8.536, 13.358], [5.194, 2.699, 16.897], [1.969, 7.354, 17.509], [5.775, 3.533, 15.27], [4.149, 0.313, 11.964], [7.07, 8.991, 19.171], [7.291, 6.486, 18.618], [8.886, 7.68, 15.181], [3.933, 8.101, 15.775], [2.563, 8.396, 12.723], [7.085, 3.721, 19.15], [0.208, 0.75, 14.249], [8.599, 2.629, 10.432], [9.262, 5.774, 15.461], [0.281, 4.072, 13.433], [0.978, 8.837, 15.391], [9.177, 7.871, 17.131], [3.271, 0.13, 18.676], [3.875, 8.134, 12.485], [4.924, 6.677, 17.791], [3.418, 1.486, 18.85], [8.905, 1.214, 15.896], [1.69, 10.467, 15.885], [3.213, 7.11, 19.979]]}, "structure_after_r2SCAN": {"cell_angstrom": [10.5, 10.5, 30.0], "elements": "O Si O O O Si Si Si Si O O Si O O O O Si O O O O O O Si O Si O O O O O Si O O O O Si O O Si O O Si O Si Si O O O Si Si Si Si O Si Si O Si O O O Si Si O O O O O O O O O O Hf O O O Hf Hf Hf O O O Hf O O O O Hf Hf Hf Hf O Hf Hf O O O O O Hf Hf O O O Hf Hf Hf O O O O O O O Hf O O O O O O O Hf O O Hf Hf Hf O O Hf O O O O Hf O O O O O O Hf U O O U O O O O U O O O U O O O O O O O O O B B O O U U O", "tags": "10011101111111000001100011010111011110101011100001010001110100000111000122221112212121111111212211222121222122221112111221121212211122112211221211111111111111111111111111111", "positions_angstrom": [[6.93, 7.226, 15.82], [4.524, 10.298, 5.871], [1.972, 4.996, 6.417], [3.046, 10.45, 9.643], [4.163, 7.391, 11.258], [3.662, 3.502, 11.521], [3.104, 3.962, 6.987], [1.147, 7.945, 11.976], [5.442, 7.556, 10.268], [1.084, 8.249, 10.375], [2.011, 1.498, 16.419], [0.111, 0.126, 12.617], [2.451, 4.413, 12.032], [5.771, 0.822, 13.976], [4.598, 0.019, 7.509], [3.506, 0.895, 5.208], [0.924, 6.164, 6.882], [7.426, 4.479, 6.264], [9.435, 8.549, 8.581], [0.816, 6.399, 12.275], [6.618, 1.172, 11.481], [1.912, 10.171, 6.812], [0.801, 6.593, 8.451], [9.848, 1.529, 6.215], [3.002, 2.329, 10.624], [6.657, 6.109, 17.002], [3.828, 8.836, 5.647], [9.18, 0.743, 12.192], [4.62, 3.964, 6.32], [6.492, 4.22, 13.682], [5.156, 6.472, 9.117], [10.436, 7.582, 9.426], [3.237, 8.404, 8.165], [4.584, 2.714, 12.648], [8.457, 7.013, 13.049], [1.751, 5.856, 14.87], [2.828, 0.768, 10.993], [7.57, 10.186, 7.464], [2.135, 9.863, 17.888], [2.565, 8.672, 6.691], [8.142, 9.448, 14.81], [9.697, 3.078, 6.622], [5.328, 1.219, 12.485], [6.844, 7.405, 11.013], [8.171, 6.616, 11.498], [2.15, 1.126, 6.091], [9.974, 0.565, 7.528], [9.91, 5.659, 6.498], [6.497, 2.114, 6.851], [4.776, 4.908, 9.16], [7.138, 0.727, 6.281], [8.178, 1.176, 10.988], [8.919, 4.444, 6.97], [8.658, 4.427, 8.588], [4.135, 9.626, 8.794], [8.965, 4.153, 10.188], [5.378, 9.05, 9.63], [0.859, 4.776, 12.066], [6.092, 4.233, 8.466], [1.374, 0.55, 11.677], [2.488, 2.455, 6.987], [8.942, 10.105, 8.346], [6.124, 3.7, 6.923], [1.508, 7.546, 6.208], [8.492, 1.073, 5.436], [7.997, 5.032, 11.162], [8.519, 0.128, 9.811], [9.387, 6.961, 10.476], [3.309, 4.565, 8.452], [6.03, 0.002, 5.335], [0.724, 1.404, 5.358], [4.692, 4.399, 10.681], [3.633, 2.359, 22.752], [5.383, 3.475, 23.033], [0.137, 4.886, 22.551], [5.377, 4.846, 24.502], [0.054, 8.987, 12.621], [7.104, 10.058, 20.47], [7.2, 4.906, 20.344], [7.136, 0.892, 24.142], [7.134, 10.136, 22.56], [4.027, 9.278, 18.882], [1.882, 10.096, 24.514], [5.303, 2.482, 18.866], [7.131, 7.61, 22.743], [5.806, 9.94, 16.575], [8.191, 1.397, 17.52], [0.441, 6.623, 19.403], [0.378, 4.395, 15.273], [5.234, 7.749, 19.356], [10.549, 4.958, 20.425], [1.839, 2.663, 18.136], [3.622, 4.886, 22.551], [9.038, 2.39, 19.062], [8.887, 3.474, 23.036], [8.88, 4.849, 24.503], [4.243, 4.77, 15.182], [5.312, 3.577, 20.762], [8.889, 10.097, 24.512], [5.384, 10.097, 24.516], [5.381, 8.727, 23.043], [3.724, 4.937, 20.452], [3.63, 10.135, 22.559], [5.549, 8.82, 20.992], [0.136, 2.359, 22.754], [3.627, 6.137, 24.136], [1.884, 3.477, 23.039], [1.826, 8.094, 19.106], [0.135, 10.137, 22.555], [0.13, 7.611, 22.746], [5.387, 2.039, 24.562], [1.876, 7.29, 24.566], [10.546, 3.801, 18.763], [1.689, 9.081, 20.841], [3.557, 3.751, 18.767], [3.635, 0.89, 24.142], [0.548, 1.408, 19.251], [5.575, 6.07, 20.435], [6.789, 4.647, 16.355], [1.886, 2.039, 24.57], [5.382, 7.287, 24.564], [5.981, 0.923, 19.692], [8.934, 3.624, 20.85], [7.129, 6.14, 24.132], [10.116, 2.745, 16.169], [7.126, 4.885, 22.547], [8.964, 7.626, 19.123], [8.882, 8.727, 23.039], [0.136, 0.888, 24.143], [8.74, 0.891, 20.342], [10.194, -0.027, 16.608], [10.531, -0.203, 20.429], [7.138, 2.36, 22.749], [8.877, 7.289, 24.563], [10.435, 9.055, 18.892], [1.879, 4.098, 20.861], [1.88, 8.727, 23.04], [3.629, 7.61, 22.752], [1.837, 4.188, 16.752], [7.877, 2.269, 14.721], [1.88, 4.847, 24.513], [8.885, 2.04, 24.569], [8.916, 8.897, 20.888], [0.13, 6.141, 24.136], [3.181, 5.95, 16.267], [8.774, 6.15, 20.559], [0.023, 4.369, 10.707], [5.397, 9.228, 14.981], [3.498, -0.227, 14.905], [4.94, 8.522, 13.146], [5.333, 2.448, 16.687], [2.09, 7.152, 17.242], [5.891, 3.286, 15.057], [4.088, 0.328, 11.928], [7.114, 8.639, 18.984], [7.572, 6.127, 18.365], [8.983, 7.654, 15.066], [4.101, 7.779, 15.549], [2.571, 8.365, 12.665], [7.166, 3.422, 18.941], [0.306, 0.652, 14.143], [8.559, 2.62, 10.435], [9.455, 5.76, 15.413], [0.259, 3.995, 13.343], [0.837, 8.594, 15.184], [9.216, 7.822, 16.975], [3.297, -0.147, 18.486], [3.872, 8.097, 12.373], [5.144, 6.404, 17.595], [3.478, 1.197, 18.642], [8.974, 1.077, 15.675], [1.681, 10.188, 15.733], [3.28, 6.766, 19.725]]}, "run_times": ["melt and quench of 2 cells with the learned potential PET-MAD, 64 runs (173 atoms): 2,401 to 6,276 s each on 4 vCPUs (AMD EPYC, Intel Xeon).", "r²SCAN relaxation, 126 runs (173 atoms): 574 to 7,458 s each on 16 vCPUs (AMD EPYC, Intel Xeon).", "HSE06 single point, 4 runs (173 atoms): 693 to 2,666 s each on 16 vCPUs (AMD EPYC, Intel Xeon)."]}